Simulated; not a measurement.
{"formula": "WMoTe2Se2", "space_group": "P-6m2", "property": "effective masses", "method": {"name": "r²SCAN+rVV10 without spin–orbit coupling or phonons, as the bare bands' conductivity masses, averaged over each edge's carriers at 300 K", "program": "The DFT code and BoltzTraP2 26.3.1", "known_error": "In our tests against HSE06 with spin–orbit coupling, r²SCAN's mean masses were 8% off for the electrons of 12 semiconductors and 13% off for the holes of nine, which were mostly too light."}, "notes": ["A carrier's mass is the harmonic mean over directions.", "The distance to the next band is the least at one k-point, among the states within 0.1 eV of the edge.", "Spin–orbit coupling on its heavy atoms can change the masses markedly.", "Values are capped at 50 mₑ. A heavier mass is only rough, and the interpolation's noise can make it far too light.", "The remaining notes are on the crystal's structure and ground state.", "Without spin–orbit coupling, a narrow gap in r²SCAN+rVV10 of a compound of Sb, Te, Hg or Tl can be too wide as well as too narrow.", "With spin–orbit coupling a gap in r²SCAN+rVV10 is usually too narrow, so it needn't be nearer the real one than the gap without."], "values": {"electron_mass_mₑ": 0.47, "electron_masses_by_direction_mₑ": {"in the ab plane": 0.32, "along c": "over 50"}, "electron_density_of_states_mass_mₑ": 1.5, "effective_density_of_conduction_states_at_300_K_per_cm3": 4.8e+19, "conduction_bottom_at": "K", "distance_to_the_next_conduction_band_eV": 0.67, "hole_mass_mₑ": 1.3, "hole_masses_by_direction_mₑ": {"in the ab plane": 0.93, "along c": 11}, "hole_density_of_states_mass_mₑ": 2.5, "effective_density_of_valence_states_at_300_K_per_cm3": 9.8e+19, "valence_top_at": "K", "distance_to_the_next_valence_band_eV": 0.37}, "structure": {"cell": {"a": 3.412, "c": 13.708}, "sites": [["W", "1a", 0, 0, 0], ["Mo", "1d", "1/3", "2/3", 0.5], ["Te", "2g", 0, 0, 0.3655], ["Se", "2h", "1/3", "2/3", 0.1187]], "relaxed_in": "r²SCAN+rVV10", "starting_structure": "a calculated one from the Alexandria database"}, "ground_state": {"method": "r²SCAN+rVV10", "program": "dft", "energy_above_hull_meV_per_atom": 35, "magnetic_order": "none"}, "notes_on_the_results": {"notes": ["Electrons, whose edge lies at K: 0.32 mₑ in the ab plane and over 630 along c, with a harmonic mean of 0.47. Their density-of-states mass, with all bands and valleys, is 1.53 mₑ. At the edge's own wavevector, the next band lies 0.75 eV higher. Among the states within 0.1 eV of the edge, that vertical distance falls to about 0.67 eV."]}, "run_times": {"this_property": ["r²SCAN+rVV10 single point with band energies, 4 runs (6 atoms, 243 k-points): from 13 s (bands at 1 k-point) to 27 s (bands at 90 k-points) on 4 vCPUs (AMD EPYC), summing to 82 s.", "r²SCAN+rVV10 single point with band energies, 3 runs (6 atoms, 243 k-points): from 11 s (bands at 186 k-points) to 16 s (bands at 320 k-points) on 16 vCPUs (AMD EPYC), summing to 40 s.", "BoltzTraP2, band interpolation and Boltzmann transport (6 atoms, 3 bands, 434 irreducible k-points): 26 s on 4 vCPUs (AMD EPYC).", "Together these used 18 vCPU-minutes."]}}